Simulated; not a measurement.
{"formula": "SrIr", "space_group": "Cmcm", "property": "relaxed structure and formation energy", "method": {"name": "r²SCAN", "program": "our DFT code", "known_error": "On alloys and other crystals with few anions or none in our tests, it missed measured formation enthalpies by 0.05 eV per atom and volumes by 1.5% on average. Its competing phases and elements may have used one too. Put on one zero, their energies agreed within 0.13 meV per atom in nine of ten, but about one magnetic run in fifty ended in another state."}, "notes": ["A learned potential took the relaxation's first steps, and DFT finished it. No distortion of lower symmetry was looked for, except any that an order of spins or orbitals brings, so the crystal may be unstable against one.", "The values with spin–orbit coupling rest on a further run, with no atom moved. All the others leave it out. In our tests on six compounds, our DFT code and VASP differed by 0.01 eV per atom on average in the coupling's effect on the formation energy.", "The hull is built from a list of measured and predicted phases of these elements, in the same method. Most of those were relaxed by a learned potential and then loosely by DFT, which in a few left the potential's cell as it was.", "In our tests the cohesive energies of 22 transition metals missed by 0.4 eV per atom on average, and a compound carries its elements' errors in proportion.", "The states at the Fermi level are averaged over about 0.1 eV.", "The formation energy is relative to fcc Sr (ferromagnetic in r²SCAN, unlike the real metal; the moments lower that metal by about 8 meV per Sr atom) and fcc Ir."], "caution": "Some of these results are doubtful; see the notes after them.", "structure": {"cell": {"a": 4.799, "b": 10.291, "c": 4.523}, "sites": [["Sr", "4c", 0, 0.1462, 0.25], ["Ir", "4c", 0, 0.4618, 0.25]], "relaxed_in": "r²SCAN", "before_relaxation": {"source": "a calculated one, made by putting other elements into a structure from the Materials Project or the Crystallography Open Database and relaxing it with the learned potential PET-OMat", "space_group": "Cmcm", "cell": {"a": 4.826, "b": 10.375, "c": 4.554}, "sites": [["Sr", "4c", 0, 0.1463, 0.25], ["Ir", "4c", 0, 0.4622, 0.25]]}}, "values": {"formation_energy_eV_per_atom": -0.334, "energy_above_hull_meV_per_atom": 27, "cohesive_energy_eV_per_atom": 4.79, "band_gap_eV": 0.0, "states_at_fermi_level_per_eV_per_atom": 0.44, "unenhanced_sommerfeld_coefficient_mJ_per_K2_per_mol_of_atoms": 1.04, "density_g_per_cm3": 8.32, "volume_Å3_per_atom": 27.93, "magnetic_order": "none", "formation_energy_with_spin_orbit_eV_per_atom": -0.318, "band_gap_with_spin_orbit_eV": 0.0, "states_at_fermi_level_with_spin_orbit_per_eV_per_atom": 0.46, "dimensions_of_bonding": 3, "is_polar": false, "nearest_neighbours_Å": {"Ir–Ir": 2.39, "Sr–Ir": 3.06}, "neighbours": {"Sr": "7 Ir (2 at 3.06, 1 at 3.25 and 4 at 3.48 Å) and 6 Sr (2 at 3.76 and 4 at 3.93 Å)", "Ir": "2 Ir at 2.39 Å (142° apart) and 7 Sr (2 at 3.06, 1 at 3.25 and 4 at 3.48 Å)"}, "lowest_mixture_of_other_formulas": [{"formula": "SrIr2", "space_group": "P4_132", "share_of_atoms": 0.682, "formation_energy_eV_per_atom": -0.379, "structure_is_from": "our own calculations"}, {"formula": "Sr6Ir", "space_group": "Pnma", "share_of_atoms": 0.318, "formation_energy_eV_per_atom": -0.158, "structure_is_from": "Alexandria"}], "energy_above_that_mixture_meV_per_atom": -25}, "notes_on_the_results": {"notes": ["The crystal lies 27 meV per atom above another structure of this formula, one built by analogy with a form of CaIr, in space group P6_3/mmc. That structure has a formation energy of −0.361 eV per atom and 27.5 Å³ per atom, and is listed with 4 atoms in its primitive cell. On its own mesh of k-points, that structure's gap is zero in r²SCAN.", "The relaxed crystal is itself among the listed phases, one from OQMD.", "No lower state came from starting with parallel spins."]}, "run_times": {"relaxation_and_ground_state": ["The learned potential PET-MAD, first guess at the structure, which DFT may not use (4 atoms): 12 s on 4 vCPUs (Intel Xeon).", "Our DFT code, r²SCAN single point, 4 runs (4 atoms): from 7 s (96 k-points, spin-polarised) to 17 s (288 k-points, spin-polarised, light settings) on 4 vCPUs (Intel Xeon), summing to 40 s.", "Our DFT code, r²SCAN relaxation (4 atoms, 320 k-points, 6 steps): 3 s on one H100 GPU.", "Our DFT code, r²SCAN relaxation (4 atoms, 2,000 k-points, 5 steps): 27 s on 4 vCPUs (Intel Xeon 6975P-C).", "Our DFT code, r²SCAN single point with band energies (4 atoms, 420 k-points, bands at 335 k-points): 21 s on 4 vCPUs (Intel Xeon Platinum 8375C).", "Our DFT code, r²SCAN single point with density of states (4 atoms, 1,296 k-points): 20 s on 4 vCPUs (Intel Xeon 6975P-C).", "Our DFT code, r²SCAN+SOC single point with density of states (4 atoms, 1,296 k-points): 13 s on 16 vCPUs (AMD EPYC).", "Together these used 11 vCPU-minutes and 3 s of an H100."]}}